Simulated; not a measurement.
{"formula": "Tl2SnS3", "space_group": "C2/m", "property": "orbital make-up of the electronic states", "method": {"name": "r²SCAN+rVV10, with Löwdin's projections of the states", "program": "our DFT code", "known_error": "In our tests on 61 crystals, our DFT code and VASP agreed within 0.05 eV on a centre and 1 point on a share nine times in ten, but another choice of orbitals often changes a share by 10 to 60% of itself, and typically moves a centre by 0.1 eV, or by 0.3 for an early metal's d and 0.7 for a metal's p."}, "notes": ["Our DFT code projects the states on free atoms' orbitals, made orthogonal by Löwdin's method, and our own script averages over energy, so counts and shares are approximate.", "A shell's centre is the mean energy of the middle 80% of its filled states, over all its element's atoms, and its marks are the means around their 10% and 90% points. Its count includes its share of the bonds, so a formally empty shell has one too.", "Energies are from the valence-band top, and states are counted down to −17 eV. A shell may have gaps between its marks, so its centre is a mean and needn't be a level. Weight in a distant band can pull a mark far out, and the centre too.", "The shares of the highest filled and the lowest empty state are means over any states that are degenerate with them. Those within 0.3 eV can differ, since a flatter band nearby can outweigh that state.", "The rest of the states lies in shells that aren't named, such as most elements' outer s, or in no orbital, as between the atoms.", "These states are calculated without spin–orbit coupling, which would split Sn 5p and Tl 6p.", "The remaining notes are on the crystal's structure and ground state.", "A real form can lie above another if it is made at high pressure or temperature. DFT can also misrank two forms, as r²SCAN puts rutile above anatase, and hcp Co above bcc.", "Without spin–orbit coupling, a narrow gap in r²SCAN+rVV10 of a compound of Sb, Te, Hg or Tl can be too wide as well as too narrow.", "With spin–orbit coupling a gap in r²SCAN+rVV10 is usually too narrow, so it needn't be nearer the real one than the gap without."], "caution": "The crystal's structure or ground state is in some doubt; see the notes after the results.", "values": {"filled_shells": {"Tl 6s": {"electrons_per_atom": 1.9, "centre_eV": -4.34, "lower_mark_eV": -6.1, "upper_mark_eV": -1.0}, "Tl 6p": {"electrons_per_atom": 0.9, "centre_eV": null, "lower_mark_eV": null, "upper_mark_eV": -1.2}, "Sn 5s": {"electrons_per_atom": 1.2, "centre_eV": -8.73, "lower_mark_eV": -13.9, "upper_mark_eV": -5.8}, "Sn 5p": {"electrons_per_atom": 2.0, "centre_eV": null, "lower_mark_eV": null, "upper_mark_eV": -2.7}, "S 3p": {"electrons_per_atom": 4.6, "centre_eV": -2.5, "lower_mark_eV": -5.6, "upper_mark_eV": -0.9}}, "shares_within_0.3_eV_of_the_valence_band_top_percent": {"S 3p": 64, "Tl 6s": 25, "Tl 6p": 6, "Sn 5s": 1, "Sn 5p": 1, "the rest": 2}, "shares_within_0.3_eV_of_the_conduction_band_bottom_percent": {"Tl 6p": 31, "S 3p": 24, "Sn 5s": 23, "Sn 5p": 10, "Tl 6s": 2, "the rest": 11}, "shares_of_the_highest_filled_state_percent": {"S 3p": 65, "Tl 6s": 27, "Tl 6p": 5, "Sn 5s": 1, "the rest": 2}, "shares_of_the_lowest_empty_state_percent": {"Tl 6p": 57, "Sn 5s": 19, "S 3p": 15, "Sn 5p": 4, "the rest": 5}}, "structure": {"cell": {"a": 22.97, "b": 3.851, "c": 7.376, "beta": 93.69}, "sites": [["Tl", "4i", 0.0076, 0, 0.2535], ["Tl", "4i", 0.1614, 0, 0.7854], ["Sn", "4i", 0.3496, 0, 0.7224], ["S", "4i", 0.2172, 0, 0.2815], ["S", "4i", 0.4099, 0, 0.4742], ["S", "4i", 0.4139, 0, 0.9874]], "relaxed_in": "r²SCAN+rVV10", "starting_structure": "a measured one from the Crystallography Open Database"}, "ground_state": {"method": "r²SCAN+rVV10", "program": "our DFT code", "energy_above_hull_meV_per_atom": 18, "magnetic_order": "none"}, "notes_on_the_results": {"notes": ["Part of Tl 6p lies far down, among the s bands, which pull its lower mark down to −12.9 eV, and can pull its centre too, which comes out at −4.53 eV, so neither is given as a value.", "Part of Sn 5p lies far down, among the s bands, which pull its lower mark down to −12.9 eV, and can pull its centre too, which comes out at −6.10 eV, so neither is given as a value.", "The remaining notes are on the crystal's structure and ground state.", "The crystal lies 18 meV per atom above another structure of this formula, one from our own calculations in space group Pnma."]}, "run_times": {"this_property": ["Our DFT code, r²SCAN+rVV10 single point with density of states (12 atoms, 196 k-points, 1,800-point k-mesh for the density of states): 82 s on 16 vCPUs (AMD EPYC)."]}}